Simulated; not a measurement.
{"formula": "In2Se3", "space_group": "Cc", "property": "point defect", "of": {"defect": "interstitial In"}, "method": {"name": "DD-RSH-CAM supercell at one k-point, with the atoms held where r²SCAN+rVV10 left them after a search in PBEsol, and corrected for its size", "program": "VASP 6.6.1, with our DFT code for the band gap and the permittivities, and pydefect 0.10.1 for the correction"}, "notes": ["Charges from +3 to +1 were calculated, in a supercell of 50 atoms whose images lie 11.6 Å apart. There, at one mean-value k-point, away from Γ, VASP relaxed eleven defect structures with PBEsol, and then, with r²SCAN+rVV10, the best at each charge that the defect held. A relaxation stops, often at its first step in the second functional, once it is predicted to gain under 4 meV more in the first or 8 meV in the second, and that gain is counted. One that runs out of steps may have up to 50 meV left. The size correction (after Kumagai and Oba) uses a static permittivity of 9.7 to 13.5 by axis.", "VASP then ran DD-RSH-CAM on four of the defect's structures and on the perfect cell, with the atoms held. Those are the states that were stable in r²SCAN or might become so, and the hybrid hasn't tested any other charge. The valence-band top is the perfect cell's highest level, moved by r²SCAN's step from its k-point to the true top, and the gap of 1.8 eV is DD-RSH-CAM's by our DFT code. DD-RSH-CAM's share of exact exchange falls from 100% at short range to 14% at long range, which is the inverse of the crystal's electronic permittivity, and is half way between at 0.4 Å.", "Only its likeliest places were calculated, so a lower one may have been missed. Only the nearest neighbours are listed, so longer bonds may be left out.", "A shallow level's depth isn't the hybrid's own, since the model takes its mass and permittivity from the study in r²SCAN."], "caution": "Some of these results are doubtful; see the notes after them.", "values": {"host_band_gap_eV": 1.81, "stable_charges": [3, 1, 0], "further_charges_may_be_stable": true, "transition_levels": [{"charges": "+3/+1", "above_valence_band_eV": 1.3, "below_conduction_band_eV": 0.51}, {"charges": "+1/0", "above_valence_band_eV": 1.8, "below_conduction_band_eV": 0.02, "kind": "shallow donor"}]}, "structure": {"cell": {"a": 7.093, "b": 12.275, "c": 7.077, "beta": 109.23}, "sites": [["In", "4a", 0, 0.0847, 0], ["In", "4a", 0.0281, 0.2558, 0.5036], ["Se", "4a", 0.1249, 0.4243, 0.3517], ["Se", "4a", 0.138, 0.2669, 0.8956], ["Se", "4a", 0.1781, 0.0801, 0.3912]], "relaxed_in": "r²SCAN+rVV10", "starting_structure": "a calculated one from the Alexandria database"}, "ground_state": {"method": "r²SCAN+rVV10", "program": "our DFT code", "energy_above_hull_meV_per_atom": 9, "magnetic_order": "none"}, "repeats": [{"of": "the study of a defect in DD-RSH-CAM", "report": ["Our DFT code repeated one DD-RSH-CAM run for each charge that counts, on the structure that was picked from VASP's runs, with its own PAW files. Counting from the valence-band top, it has (+3/+1) at 1.29 eV (1.30 eV); (+1/0) shallow, about 0.017 eV from the conduction-band bottom by a hydrogen-like model (shallow, about 0.017 eV from the conduction-band bottom by a hydrogen-like model). VASP's values are in brackets. Any hydrogen-like estimate comes from our DFT code's own mass. The gap, the step from the supercell's k-point to the true valence-band top and the permittivity weren't repeated. Our DFT code's orbitals weren't examined, so VASP's runs decide which states count. A shallow level is a hydrogen-like estimate, and the search for a deeper state wasn't repeated.", "VASP finds no acceptor level, and the states that our DFT code repeated give none."], "run_times": {"this_calculation": ["Our DFT code, DD-RSH-CAM single point, 4 runs (1 k-point): from 6.8 min (50 atoms) to 25 min (51 atoms, spin-polarised, charged cell) on 16 vCPUs (Intel Xeon), summing to 46 min.", "pydefect, finite-size charge corrections, 3 runs: 2 s each on 4 vCPUs (Intel Xeon), summing to 6 s.", "Our DFT code, r²SCAN+rVV10 single point with band energies (10 atoms, 4×4×4 k-mesh, bands at 26 k-points): 40 s on 4 vCPUs (Intel Xeon).", "Together these used 12 vCPU-hours."]}}], "notes_on_the_results": {"notes": ["As the Fermi level rises through the gap, the defect's charge goes from +3 to +1, then 0. (+3/+1) lies 1.30 eV above the valence-band top and 0.51 eV below the conduction-band bottom. It takes more than one electron at once (negative U), and there the charge +2 lies 0.15 eV higher. (+1/0) is shallow: no supercell had that charge, and a hydrogen-like model with a calculated band mass of 0.16 free-electron masses binds it by roughly 0.017 eV. No negative state was found to be stable in the gap.", "Counting from the valence-band top, the study from r²SCAN+rVV10's energies, in HSE06's gap of 1.5 eV, has (+3/+2) at 1.01 eV; (+2/+1) at 1.07 eV; (+1/0) shallow, about 0.017 eV from the conduction-band bottom by a hydrogen-like model. That puts (+3/+2) 0.47 eV and (+2/+1) 0.42 eV below HSE06's conduction-band bottom. That study's energy at a charge of +2 isn't plain r²SCAN's, whose self-interaction tends to spread a carrier. The trapped electron's energy is taken from its orbital, as calculated in the same structure without that carrier. Not all of that study's levels are settled.", "At a charge of +3, it has 4 Se at 2.59 to 2.63 Å. At a charge of +1, it has 5 Se at 2.66 to 3.14 Å and 1 In at 3.23 Å, and one Se atom has moved 0.9 Å away from it.", "With self-interaction taken out, the study in r²SCAN traps an electron 0.47 eV from the conduction-band bottom, at a charge of +2. Methods can differ by half an eV or more on such a carrier, even on one structure.", "No run was made at a charge of 0, so a deeper state there isn't ruled out. No run was made at a negative charge, since the search stops where PBEsol shows no level of the defect's own for more electrons, so such a state isn't ruled out.", "The remaining notes are on the crystal's structure and ground state.", "The crystal lies 9 meV per atom above another structure of this formula, one built by analogy with a form of In₂S₃, in space group I4_1/amd.", "At its size, the gap in r²SCAN+rVV10 is typically 20 to 40% too narrow, by our tests, and can be under half the real one."], "on_the_method": {"known_error": "This sort of defect wasn't checked systematically, but donors' levels deeper than 0.1 eV were 0.4 eV from measured ones on average, and anion vacancies' 0.2 eV."}}, "run_times": {"this_property": ["Our DFT code, r²SCAN DFPT permittivity and Born charges with their ground state (10 atoms, 100 k-points, further k-points of its own for the field's response): 90 s on 16 vCPUs (AMD EPYC).", "Our DFT code, RPA@r²SCAN dielectric matrix at one q-point with its ground state (10 atoms, 3 k-points, 1,214 empty bands, 150 eV screening cutoff): 64 s on 16 vCPUs (Intel Xeon).", "Our DFT code, DD-RSH-CAM single point (10 atoms, 4×4×4 k-mesh): 4.2 min on 16 vCPUs (Intel Xeon).", "Our DFT code, r²SCAN single point, 2 runs (10 atoms): 14 s (36 k-points) and 36 s (135 k-points) on 4 vCPUs (AMD EPYC).", "Our DFT code, r²SCAN single point with band energies, 2 runs (10 atoms, 36 k-points): 15 s (bands at 5 k-points) and 38 s (bands at 64 k-points) on 4 vCPUs (AMD EPYC).", "Our DFT code, HSE06 single point (10 atoms, 4×4×4 k-mesh): 2.8 min on 16 vCPUs (AMD EPYC).", "Our DFT code, r²SCAN single point with band energies (10 atoms, 4×4×4 k-mesh, bands at 4 k-points): 24 s on 4 vCPUs (AMD EPYC).", "Our DFT code, r²SCAN DFPT Γ-point phonons, permittivity and Born charges with their ground state (10 atoms, 100 k-points, further k-points of its own for the field's response): 2.2 min on 16 vCPUs (AMD EPYC).", "pydefect, finite-size charge corrections, 23 runs: 1 to 3 s each on 4 vCPUs, summing to 48 s.", "Its runs, timed or not, include those on the perfect crystal, and the semilocal search for the defect's structures."]}}